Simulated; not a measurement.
{"formula": "V4Cr3Ni", "space_group": "Pmmm", "property": "magnetic ground state among collinear orders", "method": {"name": "r²SCAN", "program": "dft", "known_error": "On metals of V to Ni other than oxides and halides in our tests, it told rightly whether a magnet has a net moment or is an antiferromagnet in 82 of 96, made strong magnets' net moments 14% too large on average, and gave moments to 13 of 22 that have no magnetic order. Its competing phases and elements may have used any of our builds. Put on one zero, their energies agreed within 0.13 meV per atom in nine of ten, but about one magnetic run in fifty ended in another state."}, "notes": ["The moments are spins alone, and a site's is that within a sphere whose radius is about 0.4 of its atom's shortest bond.", "A label such as V1 counts that element's sites, in the structure's order.", "The polarisation is averaged over about 0.1 eV.", "Moments that are too large can reverse the polarisation's sign, as they do in iron.", "r²SCAN puts the magnetic metals Cr, Fe and Co too low in energy beside many of their compounds, so one that has been made can seem unstable, most of all where that element is among its competing phases.", "In our tests r²SCAN made most magnetic metals' net moments too large, a few by over half. A weak moment can be several times too large, and even a large one may not be real."], "caution": "Some of these results are doubtful; see the notes after them.", "values": {"magnetic_order": "ferrimagnetic", "kind_of_order_is_decided_in_this_method": true, "net_moment_μB_per_formula_unit": 0.41, "magnetisation_T": 0.048, "site_moments_μB": {"V1": 1.09, "V2": 1.25, "V3": 1.12, "Cr1": -1.63, "Cr2": -1.66, "Ni": 0.45}, "spin_polarisation_at_fermi_level_percent": 65, "list_of_orders": [{"order": "the ground state's order (spins opposed in all of the Cr2–V2 pairs at 2.51 Å, all of the Cr1–V1 pairs at 2.54 Å and none of the Ni–Ni pairs at 2.97 Å)", "energy_meV_per_magnetic_atom": 0}, {"order": "spins opposed in all of the Cr2–V2 pairs at 2.51 Å, half of the Cr1–V1 pairs at 2.54 Å and none of the Ni–Ni pairs at 2.97 Å (0.3 to 0.9 μB on V and 0.8 μB on Cr)", "energy_meV_per_magnetic_atom": 70}, {"order": "spins opposed in all of the Ni–Ni pairs at 2.97 Å (no moment on V and 0.1 μB on Cr)", "energy_meV_per_magnetic_atom": 75}]}, "structure": {"cell": {"a": 2.966, "b": 4.121, "c": 8.246}, "sites": [["V", "1a", 0, 0, 0], ["V", "1c", 0, 0, 0.5], ["V", "2r", 0, 0.5, 0.2511], ["Cr", "1f", 0.5, 0.5, 0], ["Cr", "2s", 0.5, 0, 0.2545], ["Ni", "1h", 0.5, 0.5, 0.5]], "relaxed_in": "r²SCAN", "starting_structure": "a calculated one from the Alexandria database"}, "ground_state": {"method": "r²SCAN", "program": "dft", "energy_above_hull_meV_per_atom": 44}, "notes_on_the_results": {"notes": ["By their coarse meshes of k-points, the list's energies can be several meV off.", "Spins are opposed in all of the Cr2–V2 pairs at 2.51 Å and in all of the Cr1–V1 pairs at 2.54 Å.", "This is the lowest state found from 64 collinear starts. The list's distances and energies, per V or Cr atom, are from rougher runs with fewer k-points, on the structure relaxed from parallel spins. Some spins of a parallel start turned over by themselves, so there is no relaxed parallel state to compare with. The list leaves out the state without moments, which lies at +78."]}}